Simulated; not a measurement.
{"formula": "CaSnSb2", "space_group": "I4/mcm", "property": "optical response and colour of a metal", "method": {"name": "r²SCAN+rVV10", "program": "dft", "known_error": "In our tests on 21 metals, its reflectance near 633 nm missed the measured one by 4 percentage points in the median, but by 19 to 28 in copper, TiN and AuAl₂, and in an earlier test by 38 in VN."}, "notes": ["The spectrum is that of independent particles, without local fields or spin–orbit coupling. The free electrons' damping isn't calculated, but taken as 0.1 eV. The transitions between bands are smeared by 0.1 eV, and their lifetimes, which would smooth peaks and dips, are left out.", "A reflectance is a flat surface's at normal incidence, and the colour is that of its mirror reflection in daylight. They and ε are means over polarisations. The film is free-standing and has that mean ε, and the sunlight is AM1.5G. The sphere is far smaller than the wavelength, and a value for a range is a mean over photon energy.", "The lowest plasmon is taken as the first energy at which ε₁ rises through zero with an ε₂ under 2, or under 5 if that zero is sharp. The strongest peak of energy loss can lie far higher. Over 8 eV ε₁ often grazes zero, so the plasmon can be many eV wide, and another zero could have counted. Its energy hasn't been tested against measurement."], "structure": {"cell": {"a": 8.071, "c": 7.095}, "sites": [["Ca", "4a", 0, 0, 0.25], ["Sn", "4b", 0, 0.5, 0.25], ["Sb", "8h", 0.1983, 0.6983, 0]], "relaxed_in": "r²SCAN+rVV10", "starting_structure": "a calculated one from the Alexandria database"}, "values": {"unscreened_plasma_energy_of_free_electrons_eV": 2.13, "least_unscreened_plasma_energy_over_polarisations_eV": 2.04, "polarisation_of_plasmon_and_onset": "along c", "lowest_plasmon_eV": 14.03, "interband_onset_eV": null, "reflectance_percent": {"450 nm": 53, "550 nm": 54, "633 nm": 52, "650 nm": 52}, "permittivity_at_633_nm": {"ε1": 11, "ε2": 26}, "interband_ε2": {"0.5 eV": 4.8, "0.75 eV": 4.6, "1 eV": 10, "1.25 eV": 17, "1.5 eV": 20, "2 eV": 25, "3 eV": 25, "5 eV": 7.2}, "colour_CIELAB": {"L*": 78, "a*": -1, "b*": 0, "C*": 1}, "sunlight_absorbed_by_an_opaque_piece_percent": 50, "daylight_through_a_10_nm_film_percent": 18, "width_of_hyperbolic_range_eV": 0.0, "absorption_of_a_small_sphere_in_water_um2_per_um3": {"400 to 700 nm": 8.2, "700 to 1350 nm": 2.6}, "mean_interband_ε2_from_800_to_2500_nm": 11}, "ground_state": {"method": "r²SCAN+rVV10", "program": "dft", "energy_above_hull_meV_per_atom": 37, "magnetic_order": "none"}, "notes_on_the_results": {"notes": ["The free electrons' plasma energy is 2.13 eV (2.0 across c and 2.3 along c). The plasmon is given for light polarised along c, where the crystal conducts best. That polarisation's ε₁ first rises through zero at 0.41 eV, but with an ε₂ of 8.3 that is too damped to count as a plasmon. The lowest zero that is sharp, or has little loss, is the plasmon at 14.03 eV.", "Up to 8 eV, the mean ε₂ of the transitions between bands has local peaks of 29 at 1.9 eV and 25 at 3.0 eV. For light polarised along c, the ε₂ of the transitions between bands is already over 1 at 0.3 eV, the lowest energy that is looked at, so no onset is given. But it falls under 1 higher up. Counting only energies below 5 eV, it stays there longest from 0.42 eV, and that stretch ends at 0.64 eV. A clear window, in which it stays under 1 just above the plasmon, is looked for only where the plasmon lies under 5 eV.", "At 633 nm, by axis, ε is 15 + 15i across c and 1.6 + 50i along c. Depending on the polarisation, it reflects 44% across c and 67% along c, a contrast of 22 points by the unrounded values.", "The absorption of a small sphere of it in water has no strong, clear peak between 0.5 and 5 eV, but rises to 67 μm² per μm³ by 5 eV. The sphere's plasmon needs ε₁ near −3.5 and a small ε₂.", "From 1.99 eV to 3.17 eV, ε₁ is negative for one polarisation and positive for another. But to count as hyperbolic it has to be larger in size than ε₂ in both, and no such range is 0.05 eV wide. Within that stretch it comes nearest at 2.52 eV, where ε is 12 + 19i across c and −6.7 + 24i along c."]}, "run_times": {"this_property": ["r²SCAN+rVV10 single point with independent-particle optics (8 atoms, 256 k-points, 128 bands, k·p interpolation between the k-points): 68 s on 4 vCPUs (AMD EPYC)."]}}